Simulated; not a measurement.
{"material": "amorphous Be₀.₆Ga₀.₄O₁.₂ on 4H-SiC", "family": "amorphous insulators on GaN and silicon carbide", "design": {"channel": "4H-SiC", "host": "Be", "guest": "Ga", "share": 0.4, "nitrogen": 0}, "what": "one periodic stack of amorphous Be₀.₆Ga₀.₄O₁.₂ and 4H-SiC(0001), with two interfaces", "formula": "Be36Ga24C120H24O84Si120", "method": "Quenched from the melt with the learned potential PET-MAD, and partly relaxed in r²SCAN with the channel's inner planes held. The barriers use this stack's line-up, HSE06 edges for the channel, and dielectric-dependent PBE0 edges for the vibrating glass. The channel is two mirrored halves, whose backs are capped with hydrogen and face each other across a gap.", "check_against_measurements": {"summary": "Barriers for holes were compared with 18 photoemission values from three groups, mostly of simple oxides on GaN. A change of insulator within one group's values was 0.63 eV off, against 1.03 eV for predicting no change, but among the metal oxides alone it was hardly better than predicting no change. Barriers for electrons failed the same check (1.6 eV off, no better than no change), and oxynitrides, the interface's own dipole and the other properties are unchecked.", "properties": {"barrier for holes": {"bar": "missed, with an error in a change of 0.63 eV, where 0.5 was allowed and predicting no change gives 1.03", "least_change_taken_as_resolved": "0.65 eV"}}, "failed": {"barrier for electrons": "an error in a change of 1.63 eV, against a bar of 0.50 and 1.60 for predicting no change"}}, "known_limit": "Against 12 measured cases on GaN and SiC, ten of this method's conduction edges were within about 0.8 eV, as often high as low. MgO's was about 3 eV too low, and that of an oxide of Al and Ti 1.5 eV too high. So a change in the barrier for electrons between insulators was no better than predicting none.", "caveats": ["By our own rule, a cell is partly crystallised if its cations' strongest Bragg peak is over half a perfect crystal's. Glassy ones have 0.15 to 0.4 of it, and some lie between.", "The hybrid's gaps of these glasses can miss those of real films by about 2 eV either way. Silica's is 9.9 eV against a measured 8.9 (Afanas'ev and Stesmans, 2000), and MgO's barriers on GaN are 2.3 eV for holes and 0.1 for electrons, against a measured 1.2 and 2.8 (Supardan and colleagues, 2019)."], "quench_ps": 14.4, "partly_crystallised": false, "strongest_bragg_peak_of_the_cations": 0.174, "barriers_ev": {"electrons": 0.572, "holes": 2.575}, "r2scan_gap_at_one_k_point_ev": 2.894, "largest_force_left_ev_angstrom": 0.116, "structure_from_learned_potential": {"lattice_angstrom": [[9.228, 5.328, 0.0], [-9.228, 5.328, 0.0], [0.0, 0.0, 46.227]], "sites_fractional": [["Si", 0.0007, 0.5046, 0.591], ["Si", 0.1653, 0.839, 0.5917], ["Si", 0.9975, 0.0059, 0.5945], ["Si", 0.1717, 0.3405, 0.5947], ["Si", 0.3377, 0.6762, 0.5898], ["Si", 0.3371, 0.1683, 0.5942], ["Si", 0.5016, 0.5073, 0.5915], ["Si", 0.666, 0.8422, 0.5929], ["Si", 0.4956, 0.002, 0.5925], ["Si", 0.6661, 0.3382, 0.5922], ["Si", 0.8315, 0.6745, 0.5935], ["Si", 0.8337, 0.1728, 0.5927], ["C", 0.1662, 0.6707, 0.5787], ["C", 0.3328, 0.0031, 0.5781], ["C", 0.1692, 0.1719, 0.5815], ["C", 0.3334, 0.5051, 0.5788], ["C", 0.5023, 0.8406, 0.578], ["C", 0.5007, 0.3376, 0.5793], ["C", 0.6668, 0.6751, 0.579], ["C", 0.833, 0.0062, 0.5794], ["C", 0.6652, 0.1704, 0.5799], ["C", 0.8334, 0.5048, 0.5796], ["C", 0.9987, 0.8393, 0.5796], ["C", 0.0028, 0.3374, 0.5796], ["Si", 0.1663, 0.6672, 0.5378], ["Si", 0.3333, 0.0008, 0.5381], ["Si", 0.1671, 0.1676, 0.5394], ["Si", 0.3329, 0.5002, 0.5381], ["Si", 0.5008, 0.8346, 0.5377], ["Si", 0.4999, 0.3335, 0.5384], ["Si", 0.6669, 0.6686, 0.5384], ["Si", 0.8333, 0.0008, 0.5385], ["Si", 0.666, 0.167, 0.5385], ["Si", 0.8331, 0.5008, 0.5383], ["Si", 0.9996, 0.8348, 0.5387], ["Si", 0.0008, 0.3336, 0.5384], ["C", 0.1667, 0.5, 0.5248], ["C", 0.3333, 0.8333, 0.5248], ["C", 0.1667, 1.0, 0.5248], ["C", 0.3333, 0.3333, 0.5248], ["C", 0.5, 0.6667, 0.5248], ["C", 0.5, 0.1667, 0.5248], ["C", 0.6667, 0.5, 0.5248], ["C", 0.8333, 0.8333, 0.5248], ["C", 0.6667, 1.0, 0.5248], ["C", 0.8333, 0.3333, 0.5248], ["C", 0.0, 0.6667, 0.5248], ["C", 0.0, 0.1667, 0.5248], ["Si", 0.1667, 0.5, 0.4839], ["Si", 0.3333, 0.8333, 0.4839], ["Si", 0.1667, 1.0, 0.4839], ["Si", 0.3333, 0.3333, 0.4839], ["Si", 0.5, 0.6667, 0.4839], ["Si", 0.5, 0.1667, 0.4839], ["Si", 0.6667, 0.5, 0.4839], ["Si", 0.8333, 0.8333, 0.4839], ["Si", 0.6667, 1.0, 0.4839], ["Si", 0.8333, 0.3333, 0.4839], ["Si", 0.0, 0.6667, 0.4839], ["Si", 0.0, 0.1667, 0.4839], ["C", 0.1667, 0.6667, 0.4702], ["C", 0.3333, 0.0, 0.4702], ["C", 0.1667, 0.1667, 0.4702], ["C", 0.3333, 0.5, 0.4702], ["C", 0.5, 0.8333, 0.4702], ["C", 0.5, 0.3333, 0.4702], ["C", 0.6667, 0.6667, 0.4702], ["C", 0.8333, 0.0, 0.4702], ["C", 0.6667, 0.1667, 0.4702], ["C", 0.8333, 0.5, 0.4702], ["C", 0.0, 0.8333, 0.4702], ["C", 0.0, 0.3333, 0.4702], ["Si", 0.1667, 0.6667, 0.4294], ["Si", 0.3333, 0.0, 0.4294], ["Si", 0.1667, 0.1667, 0.4294], ["Si", 0.3333, 0.5, 0.4294], ["Si", 0.5, 0.8333, 0.4294], ["Si", 0.5, 0.3333, 0.4294], ["Si", 0.6667, 0.6667, 0.4294], ["Si", 0.8333, 0.0, 0.4294], ["Si", 0.6667, 0.1667, 0.4294], ["Si", 0.8333, 0.5, 0.4294], ["Si", 0.0, 0.8333, 0.4294], ["Si", 0.0, 0.3333, 0.4294], ["C", 1.0, 0.5, 0.4159], ["C", 0.1667, 0.8333, 0.4159], ["C", 0.0, 0.0, 0.4159], ["C", 0.1667, 0.3333, 0.4159], ["C", 0.3333, 0.6667, 0.4159], ["C", 0.3333, 0.1667, 0.4159], ["C", 0.5, 0.5, 0.4159], ["C", 0.6667, 0.8333, 0.4159], ["C", 0.5, 1.0, 0.4159], ["C", 0.6667, 0.3333, 0.4159], ["C", 0.8333, 0.6667, 0.4159], ["C", 0.8333, 0.1667, 0.4159], ["Si", 1.0, 0.5, 0.3749], ["Si", 0.1667, 0.8333, 0.3749], ["Si", 0.0, 0.0, 0.3749], ["Si", 0.1667, 0.3333, 0.3749], ["Si", 0.3333, 0.6667, 0.3749], ["Si", 0.3333, 0.1667, 0.3749], ["Si", 0.5, 0.5, 0.3749], ["Si", 0.6667, 0.8333, 0.3749], ["Si", 0.5, 1.0, 0.3749], ["Si", 0.6667, 0.3333, 0.3749], ["Si", 0.8333, 0.6667, 0.3749], ["Si", 0.8333, 0.1667, 0.3749], ["C", 0.1667, 0.6667, 0.3613], ["C", 0.3333, 0.0, 0.3613], ["C", 0.1667, 0.1667, 0.3613], ["C", 0.3333, 0.5, 0.3613], ["C", 0.5, 0.8333, 0.3613], ["C", 0.5, 0.3333, 0.3613], ["C", 0.6667, 0.6667, 0.3613], ["C", 0.8333, 0.0, 0.3613], ["C", 0.6667, 0.1667, 0.3613], ["C", 0.8333, 0.5, 0.3613], ["C", 0.0, 0.8333, 0.3613], ["C", 0.0, 0.3333, 0.3613], ["H", 0.1667, 0.6667, 0.3382], ["H", 0.3333, 0.0, 0.3382], ["H", 0.1667, 0.1667, 0.3382], ["H", 0.3333, 0.5, 0.3382], ["H", 0.5, 0.8333, 0.3382], ["H", 0.5, 0.3333, 0.3382], ["H", 0.6667, 0.6667, 0.3382], ["H", 0.8333, 0.0, 0.3382], ["H", 0.6667, 0.1667, 0.3382], ["H", 0.8333, 0.5, 0.3382], ["H", 0.0, 0.8333, 0.3382], ["H", 0.0, 0.3333, 0.3382], ["Si", 0.9957, 0.4958, 0.0024], ["Si", 0.1617, 0.8265, 0.9998], ["Si", 0.0032, 0.9969, 0.9982], ["Si", 0.1648, 0.332, 0.0006], ["Si", 0.3278, 0.6622, 0.0002], ["Si", 0.3363, 0.1642, 0.9989], ["Si", 0.4943, 0.4977, 0.0016], ["Si", 0.6683, 0.8362, 0.0001], ["Si", 0.4992, 0.0003, 0.9989], ["Si", 0.6635, 0.3355, 0.9996], ["Si", 0.8313, 0.6681, 0.0014], ["Si", 0.8344, 0.1684, 0.9985], ["C", 0.1643, 0.6637, 0.0142], ["C", 0.3313, 0.9951, 0.013], ["C", 0.1677, 0.1651, 0.0122], ["C", 0.3303, 0.4989, 0.0145], ["C", 0.4981, 0.8322, 0.0123], ["C", 0.4986, 0.3332, 0.0141], ["C", 0.663, 0.6669, 0.0139], ["C", 0.8366, 0.002, 0.0125], ["C", 0.6665, 0.1676, 0.0123], ["C", 0.8304, 0.4999, 0.014], ["C", 0.9994, 0.8323, 0.014], ["C", 0.9977, 0.3298, 0.0144], ["Si", 0.1666, 0.6666, 0.0548], ["Si", 0.333, 0.9991, 0.054], ["Si", 0.1667, 0.1659, 0.0538], ["Si", 0.3327, 0.4997, 0.0549], ["Si", 0.4995, 0.8332, 0.054], ["Si", 0.4997, 0.333, 0.0546], ["Si", 0.666, 0.667, 0.0547], ["Si", 0.8346, 0.0008, 0.0539], ["Si", 0.6667, 0.167, 0.0539], ["Si", 0.8325, 0.4999, 0.0547], ["Si", 0.0002, 0.8336, 0.0545], ["Si", 0.9992, 0.3319, 0.0548], ["C", 0.1667, 0.5, 0.068], ["C", 0.3333, 0.8333, 0.068], ["C", 0.1667, 1.0, 0.068], ["C", 0.3333, 0.3333, 0.068], ["C", 0.5, 0.6667, 0.068], ["C", 0.5, 0.1667, 0.068], ["C", 0.6667, 0.5, 0.068], ["C", 0.8333, 0.8333, 0.068], ["C", 0.6667, 1.0, 0.068], ["C", 0.8333, 0.3333, 0.068], ["C", 0.0, 0.6667, 0.068], ["C", 0.0, 0.1667, 0.068], ["Si", 0.1667, 0.5, 0.1089], ["Si", 0.3333, 0.8333, 0.1089], ["Si", 0.1667, 1.0, 0.1089], ["Si", 0.3333, 0.3333, 0.1089], ["Si", 0.5, 0.6667, 0.1089], ["Si", 0.5, 0.1667, 0.1089], ["Si", 0.6667, 0.5, 0.1089], ["Si", 0.8333, 0.8333, 0.1089], ["Si", 0.6667, 1.0, 0.1089], ["Si", 0.8333, 0.3333, 0.1089], ["Si", 0.0, 0.6667, 0.1089], ["Si", 0.0, 0.1667, 0.1089], ["C", 0.1667, 0.6667, 0.1226], ["C", 0.3333, 0.0, 0.1226], ["C", 0.1667, 0.1667, 0.1226], ["C", 0.3333, 0.5, 0.1226], ["C", 0.5, 0.8333, 0.1226], ["C", 0.5, 0.3333, 0.1226], ["C", 0.6667, 0.6667, 0.1226], ["C", 0.8333, 0.0, 0.1226], ["C", 0.6667, 0.1667, 0.1226], ["C", 0.8333, 0.5, 0.1226], ["C", 0.0, 0.8333, 0.1226], ["C", 0.0, 0.3333, 0.1226], ["Si", 0.1667, 0.6667, 0.1634], ["Si", 0.3333, 0.0, 0.1634], ["Si", 0.1667, 0.1667, 0.1634], ["Si", 0.3333, 0.5, 0.1634], ["Si", 0.5, 0.8333, 0.1634], ["Si", 0.5, 0.3333, 0.1634], ["Si", 0.6667, 0.6667, 0.1634], ["Si", 0.8333, 0.0, 0.1634], ["Si", 0.6667, 0.1667, 0.1634], ["Si", 0.8333, 0.5, 0.1634], ["Si", 0.0, 0.8333, 0.1634], ["Si", 0.0, 0.3333, 0.1634], ["C", 1.0, 0.5, 0.1769], ["C", 0.1667, 0.8333, 0.1769], ["C", 0.0, 0.0, 0.1769], ["C", 0.1667, 0.3333, 0.1769], ["C", 0.3333, 0.6667, 0.1769], ["C", 0.3333, 0.1667, 0.1769], ["C", 0.5, 0.5, 0.1769], ["C", 0.6667, 0.8333, 0.1769], ["C", 0.5, 1.0, 0.1769], ["C", 0.6667, 0.3333, 0.1769], ["C", 0.8333, 0.6667, 0.1769], ["C", 0.8333, 0.1667, 0.1769], ["Si", 1.0, 0.5, 0.2179], ["Si", 0.1667, 0.8333, 0.2179], ["Si", 0.0, 0.0, 0.2179], ["Si", 0.1667, 0.3333, 0.2179], ["Si", 0.3333, 0.6667, 0.2179], ["Si", 0.3333, 0.1667, 0.2179], ["Si", 0.5, 0.5, 0.2179], ["Si", 0.6667, 0.8333, 0.2179], ["Si", 0.5, 1.0, 0.2179], ["Si", 0.6667, 0.3333, 0.2179], ["Si", 0.8333, 0.6667, 0.2179], ["Si", 0.8333, 0.1667, 0.2179], ["C", 0.1667, 0.6667, 0.2315], ["C", 0.3333, 0.0, 0.2315], ["C", 0.1667, 0.1667, 0.2315], ["C", 0.3333, 0.5, 0.2315], ["C", 0.5, 0.8333, 0.2315], ["C", 0.5, 0.3333, 0.2315], ["C", 0.6667, 0.6667, 0.2315], ["C", 0.8333, 0.0, 0.2315], ["C", 0.6667, 0.1667, 0.2315], ["C", 0.8333, 0.5, 0.2315], ["C", 0.0, 0.8333, 0.2315], ["C", 0.0, 0.3333, 0.2315], ["H", 0.1667, 0.6667, 0.2547], ["H", 0.3333, 0.0, 0.2547], ["H", 0.1667, 0.1667, 0.2547], ["H", 0.3333, 0.5, 0.2547], ["H", 0.5, 0.8333, 0.2547], ["H", 0.5, 0.3333, 0.2547], ["H", 0.6667, 0.6667, 0.2547], ["H", 0.8333, 0.0, 0.2547], ["H", 0.6667, 0.1667, 0.2547], ["H", 0.8333, 0.5, 0.2547], ["H", 0.0, 0.8333, 0.2547], ["H", 0.0, 0.3333, 0.2547], ["O", 0.265, 0.9824, 0.923], ["O", 0.8697, 0.4011, 0.6835], ["Ga", 0.5737, 0.4259, 0.6497], ["O", 0.1923, 0.6568, 0.7397], ["O", 0.5951, 0.414, 0.7306], ["O", 0.4743, 0.9804, 0.6281], ["Be", 0.0601, 0.3538, 0.7557], ["Be", 0.3983, 0.6674, 0.6885], ["Be", 0.7481, 0.5562, 0.7429], ["O", 0.4788, 0.4954, 0.9656], ["O", 0.7265, 0.2458, 0.7488], ["O", 0.9943, 0.2021, 0.8456], ["O", 0.8312, 0.8334, 0.6763], ["Be", 0.5456, 0.5632, 0.8214], ["Ga", 0.1413, 0.6151, 0.9438], ["O", 0.1448, 0.8018, 0.9645], ["Ga", 0.6082, 0.9747, 0.6974], ["Be", 0.0614, 0.5148, 0.8068], ["O", 0.658, 0.3541, 0.9644], ["Be", 0.2566, 0.382, 0.6683], ["O", 0.4897, 0.9089, 0.794], ["O", 0.5408, 0.1768, 0.9195], ["Be", 0.573, 0.7382, 0.7389], ["O", 0.6073, 0.1487, 0.7014], ["O", 0.5107, 0.0108, 0.9629], ["Be", 0.0412, 0.1816, 0.7102], ["O", 0.4651, 0.0752, 0.7609], ["O", 0.9992, 0.6475, 0.8097], ["Ga", 0.8352, 0.3381, 0.6465], ["O", 0.1243, 0.6916, 0.9092], ["Ga", 0.8037, 0.3078, 0.786], ["O", 0.337, 0.1527, 0.7135], ["O", 0.8826, 0.6291, 0.8672], ["Ga", 0.3101, 0.3166, 0.7847], ["Ga", 0.2819, 0.6052, 0.7662], ["O", 0.2137, 0.1297, 0.7668], ["Be", 0.3364, 0.003, 0.6407], ["O", 0.7017, 0.975, 0.8551], ["Be", 0.7706, 0.9308, 0.8817], ["O", 0.845, 0.1823, 0.9622], ["Ga", 0.8323, 0.0619, 0.8257], ["O", 0.1841, 0.3683, 0.6306], ["Be", 0.1079, 0.9063, 0.9425], ["O", 0.2622, 0.532, 0.6762], ["Be", 0.6567, 0.4628, 0.7994], ["O", 0.226, 0.6396, 0.803], ["Ga", 0.1852, 0.54, 0.6425], ["O", 0.6633, 0.6743, 0.9222], ["O", 0.2734, 0.9445, 0.6718], ["Ga", 0.9243, 0.6416, 0.9054], ["Be", 0.3578, 0.3161, 0.8473], ["O", 0.7114, 0.3528, 0.8137], ["O", 0.3463, 0.6942, 0.6256], ["O", 0.7117, 0.547, 0.677], ["O", 0.7785, 0.118, 0.7923], ["O", 0.7996, 0.0759, 0.6834], ["Be", 0.3232, 0.4861, 0.9522], ["O", 0.8184, 0.6738, 0.6276], ["Ga", 0.398, 0.1068, 0.8909], ["Be", 0.2389, 0.8532, 0.9032], ["Be", 0.7725, 0.6748, 0.8554], ["O", 0.309, 0.6372, 0.9643], ["Be", 0.3076, 0.2463, 0.6931], ["O", 0.7567, 0.4749, 0.9184], ["O", 0.424, 0.3856, 0.6773], ["O", 0.4809, 0.6378, 0.7116], ["Be", 0.4146, 0.0815, 0.9447], ["O", 0.066, 0.4232, 0.9223], ["Ga", 0.87, 0.8551, 0.7153], ["Be", 0.0894, 0.1526, 0.8303], ["Be", 0.5089, 0.774, 0.7962], ["O", 0.8165, 0.6726, 0.9663], ["Be", 0.1922, 0.4535, 0.9026], ["Be", 0.3532, 0.5511, 0.8593], ["Ga", 0.6575, 0.5314, 0.9462], ["O", 0.1952, 0.4561, 0.8697], ["O", 0.8324, 0.1837, 0.6285], ["O", 0.4781, 0.6921, 0.7669], ["Be", 0.1735, 0.0555, 0.7356], ["O", 0.4369, 0.4833, 0.8475], ["O", 0.9967, 0.4132, 0.7789], ["Be", 0.2724, 0.9907, 0.7017], ["Ga", 0.6198, 0.028, 0.7651], ["Be", 0.6138, 0.7954, 0.8498], ["Be", 0.1288, 0.8191, 0.6591], ["Be", 0.9026, 0.6691, 0.7873], ["Ga", 0.817, 0.2579, 0.7121], ["O", 0.513, 0.8596, 0.9152], ["Be", 0.8851, 0.5633, 0.6904], ["O", 0.2225, 0.4044, 0.7638], ["O", 0.7163, 0.7036, 0.7334], ["O", 0.4554, 0.7169, 0.8704], ["O", 0.632, 0.9191, 0.7343], ["Ga", 0.5302, 0.2158, 0.7321], ["O", 0.4994, 0.5059, 0.6263], ["Ga", 0.1037, 0.9712, 0.7908], ["O", 0.9846, 0.0067, 0.8148], ["O", 0.7369, 0.782, 0.8686], ["O", 0.9729, 0.8207, 0.9199], ["O", 0.892, 0.6029, 0.7232], ["Ga", 0.828, 0.9767, 0.6528], ["O", 0.3612, 0.2144, 0.8689], ["O", 0.1783, 0.8513, 0.6266], ["Be", 0.4895, 0.8448, 0.6409], ["O", 0.7987, 0.9789, 0.9142], ["O", 0.1659, 0.3507, 0.9652], ["Ga", 0.509, 0.6828, 0.909], ["O", 0.6748, 0.3453, 0.6294], ["O", 0.0052, 0.5007, 0.628], ["O", 0.0162, 0.0347, 0.7238], ["O", 0.7134, 0.5846, 0.8272], ["Ga", 0.07, 0.7265, 0.7401], ["O", 0.9896, 0.8057, 0.7686], ["O", 0.9833, 0.4362, 0.8362], ["O", 0.2446, 0.2448, 0.8215], ["O", 0.3422, 0.5159, 0.9187], ["Ga", 0.8552, 0.5072, 0.8365], ["O", 0.0088, 0.9753, 0.9628], ["Ga", 0.8339, 0.8512, 0.938], ["Be", 0.0538, 0.3643, 0.8527], ["O", 0.3546, 0.1567, 0.9648], ["O", 0.98, 0.0109, 0.6292], ["Be", 0.452, 0.8537, 0.8839], ["O", 0.3548, 0.9184, 0.8786], ["O", 0.6831, 0.857, 0.9645], ["O", 0.4988, 0.4391, 0.7944], ["O", 0.7723, 0.5395, 0.7747], ["O", 0.9846, 0.2716, 0.7271], ["Ga", 0.661, 0.9916, 0.9405], ["Be", 0.0087, 0.338, 0.9511], ["Be", 0.1693, 0.7482, 0.8076], ["O", 0.9885, 0.6987, 0.6712], ["O", 0.5746, 0.728, 0.8194], ["O", 0.238, 0.9114, 0.8013], ["O", 0.6531, 0.8653, 0.6286], ["Be", 0.3881, 0.9699, 0.7869], ["O", 0.9926, 0.4795, 0.9671], ["O", 0.1681, 0.9087, 0.7256], ["Ga", 0.5713, 0.5335, 0.7049], ["Be", 0.8456, 0.7039, 0.6602], ["Be", 0.6667, 0.3187, 0.9313], ["O", 0.4772, 0.8244, 0.675], ["O", 0.3575, 0.1552, 0.6287], ["O", 0.166, 0.246, 0.6878]]}, "structure_after_r2scan": {"lattice_angstrom": [[9.228, 5.328, 0.0], [-9.228, 5.328, 0.0], [0.0, 0.0, 46.227]], "sites_fractional": [["Si", 0.002, 0.502, 0.5913], ["Si", 0.1652, 0.8363, 0.592], ["Si", 0.9981, 0.0039, 0.5942], ["Si", 0.1684, 0.3355, 0.5932], ["Si", 0.3372, 0.6727, 0.5902], ["Si", 0.3358, 0.1647, 0.5946], ["Si", 0.5, 0.5036, 0.5924], ["Si", 0.6658, 0.839, 0.5929], ["Si", 0.4951, 0.9987, 0.5927], ["Si", 0.666, 0.3361, 0.5926], ["Si", 0.8317, 0.671, 0.594], ["Si", 0.8332, 0.1693, 0.5926], ["C", 0.1666, 0.6687, 0.5789], ["C", 0.3324, 0.0004, 0.5783], ["C", 0.1688, 0.1684, 0.5809], ["C", 0.3336, 0.5027, 0.5787], ["C", 0.5017, 0.8375, 0.5781], ["C", 0.5001, 0.3351, 0.5798], ["C", 0.6664, 0.6715, 0.5795], ["C", 0.8326, 0.0033, 0.5793], ["C", 0.6646, 0.168, 0.5802], ["C", 0.834, 0.5027, 0.58], ["C", 0.9983, 0.8363, 0.5799], ["C", 0.0002, 0.3343, 0.5789], ["Si", 0.1663, 0.6668, 0.538], ["Si", 0.3331, 0.0002, 0.5382], ["Si", 0.1673, 0.1666, 0.5392], ["Si", 0.3334, 0.5001, 0.5382], ["Si", 0.5006, 0.8341, 0.5378], ["Si", 0.4998, 0.3331, 0.5387], ["Si", 0.6668, 0.668, 0.5387], ["Si", 0.8332, 0.0004, 0.5385], ["Si", 0.6658, 0.1667, 0.5386], ["Si", 0.8333, 0.5005, 0.5386], ["Si", 0.9994, 0.8341, 0.5388], ["Si", 0.0, 0.333, 0.5382], ["C", 0.1667, 0.5, 0.5248], ["C", 0.3333, 0.8333, 0.5248], ["C", 0.1667, 1.0, 0.5248], ["C", 0.3333, 0.3333, 0.5248], ["C", 0.5, 0.6667, 0.5248], ["C", 0.5, 0.1667, 0.5248], ["C", 0.6667, 0.5, 0.5248], ["C", 0.8333, 0.8333, 0.5248], ["C", 0.6667, 1.0, 0.5248], ["C", 0.8333, 0.3333, 0.5248], ["C", 0.0, 0.6667, 0.5248], ["C", 0.0, 0.1667, 0.5248], ["Si", 0.1667, 0.5, 0.4839], ["Si", 0.3333, 0.8333, 0.4839], ["Si", 0.1667, 1.0, 0.4839], ["Si", 0.3333, 0.3333, 0.4839], ["Si", 0.5, 0.6667, 0.4839], ["Si", 0.5, 0.1667, 0.4839], ["Si", 0.6667, 0.5, 0.4839], ["Si", 0.8333, 0.8333, 0.4839], ["Si", 0.6667, 1.0, 0.4839], ["Si", 0.8333, 0.3333, 0.4839], ["Si", 0.0, 0.6667, 0.4839], ["Si", 0.0, 0.1667, 0.4839], ["C", 0.1667, 0.6667, 0.4702], ["C", 0.3333, 0.0, 0.4702], ["C", 0.1667, 0.1667, 0.4702], ["C", 0.3333, 0.5, 0.4702], ["C", 0.5, 0.8333, 0.4702], ["C", 0.5, 0.3333, 0.4702], ["C", 0.6667, 0.6667, 0.4702], ["C", 0.8333, 0.0, 0.4702], ["C", 0.6667, 0.1667, 0.4702], ["C", 0.8333, 0.5, 0.4702], ["C", 0.0, 0.8333, 0.4702], ["C", 0.0, 0.3333, 0.4702], ["Si", 0.1667, 0.6667, 0.4294], ["Si", 0.3333, 0.0, 0.4294], ["Si", 0.1667, 0.1667, 0.4294], ["Si", 0.3333, 0.5, 0.4294], ["Si", 0.5, 0.8333, 0.4294], ["Si", 0.5, 0.3333, 0.4294], ["Si", 0.6667, 0.6667, 0.4294], ["Si", 0.8333, 0.0, 0.4294], ["Si", 0.6667, 0.1667, 0.4294], ["Si", 0.8333, 0.5, 0.4294], ["Si", 0.0, 0.8333, 0.4294], ["Si", 0.0, 0.3333, 0.4294], ["C", 1.0, 0.5, 0.4159], ["C", 0.1667, 0.8333, 0.4159], ["C", 0.0, 0.0, 0.4159], ["C", 0.1667, 0.3333, 0.4159], ["C", 0.3333, 0.6667, 0.4159], ["C", 0.3333, 0.1667, 0.4159], ["C", 0.5, 0.5, 0.4159], ["C", 0.6667, 0.8333, 0.4159], ["C", 0.5, 1.0, 0.4159], ["C", 0.6667, 0.3333, 0.4159], ["C", 0.8333, 0.6667, 0.4159], ["C", 0.8333, 0.1667, 0.4159], ["Si", 1.0, 0.5, 0.3749], ["Si", 0.1667, 0.8333, 0.3749], ["Si", 0.0, 0.0, 0.3749], ["Si", 0.1667, 0.3333, 0.3749], ["Si", 0.3333, 0.6667, 0.3749], ["Si", 0.3333, 0.1667, 0.3749], ["Si", 0.5, 0.5, 0.3749], ["Si", 0.6667, 0.8333, 0.3749], ["Si", 0.5, 1.0, 0.3749], ["Si", 0.6667, 0.3333, 0.3749], ["Si", 0.8333, 0.6667, 0.3749], ["Si", 0.8333, 0.1667, 0.3749], ["C", 0.1667, 0.6667, 0.3613], ["C", 0.3333, 0.0, 0.3613], ["C", 0.1667, 0.1667, 0.3613], ["C", 0.3333, 0.5, 0.3613], ["C", 0.5, 0.8333, 0.3613], ["C", 0.5, 0.3333, 0.3613], ["C", 0.6667, 0.6667, 0.3613], ["C", 0.8333, 0.0, 0.3613], ["C", 0.6667, 0.1667, 0.3613], ["C", 0.8333, 0.5, 0.3613], ["C", 0.0, 0.8333, 0.3613], ["C", 0.0, 0.3333, 0.3613], ["H", 0.1667, 0.6667, 0.3382], ["H", 0.3333, 0.0, 0.3382], ["H", 0.1667, 0.1667, 0.3382], ["H", 0.3333, 0.5, 0.3382], ["H", 0.5, 0.8333, 0.3382], ["H", 0.5, 0.3333, 0.3382], ["H", 0.6667, 0.6667, 0.3382], ["H", 0.8333, 0.0, 0.3382], ["H", 0.6667, 0.1667, 0.3382], ["H", 0.8333, 0.5, 0.3382], ["H", 0.0, 0.8333, 0.3382], ["H", 0.0, 0.3333, 0.3382], ["Si", 0.9976, 0.4948, 0.0019], ["Si", 0.1633, 0.8253, 0.9998], ["Si", 0.0043, 0.9953, 0.9982], ["Si", 0.1665, 0.3305, 0.0008], ["Si", 0.3299, 0.6614, 0.0004], ["Si", 0.3381, 0.1626, 0.9987], ["Si", 0.4966, 0.4966, 0.0019], ["Si", 0.6696, 0.8345, 0.0001], ["Si", 0.5007, 0.9985, 0.9992], ["Si", 0.6647, 0.3341, 1.0], ["Si", 0.8328, 0.6669, 0.0015], ["Si", 0.8356, 0.1668, 0.9984], ["C", 0.1655, 0.6625, 0.0141], ["C", 0.3324, 0.9938, 0.0131], ["C", 0.1692, 0.1637, 0.0121], ["C", 0.3319, 0.4977, 0.0145], ["C", 0.4997, 0.8308, 0.0124], ["C", 0.4995, 0.3317, 0.0142], ["C", 0.6647, 0.6659, 0.014], ["C", 0.8377, 0.0007, 0.0124], ["C", 0.6678, 0.1665, 0.0123], ["C", 0.8324, 0.4987, 0.0138], ["C", 0.0008, 0.8311, 0.014], ["C", 0.999, 0.3288, 0.0142], ["Si", 0.1667, 0.6663, 0.0547], ["Si", 0.333, 0.9987, 0.054], ["Si", 0.167, 0.1657, 0.0537], ["Si", 0.333, 0.4996, 0.0549], ["Si", 0.4996, 0.8328, 0.054], ["Si", 0.4997, 0.3327, 0.0546], ["Si", 0.6662, 0.6668, 0.0547], ["Si", 0.8348, 0.0007, 0.0538], ["Si", 0.667, 0.1668, 0.0539], ["Si", 0.8329, 0.4997, 0.0546], ["Si", 0.0004, 0.8333, 0.0545], ["Si", 0.9993, 0.3317, 0.0547], ["C", 0.1667, 0.5, 0.068], ["C", 0.3333, 0.8333, 0.068], ["C", 0.1667, 1.0, 0.068], ["C", 0.3333, 0.3333, 0.068], ["C", 0.5, 0.6667, 0.068], ["C", 0.5, 0.1667, 0.068], ["C", 0.6667, 0.5, 0.068], ["C", 0.8333, 0.8333, 0.068], ["C", 0.6667, 1.0, 0.068], ["C", 0.8333, 0.3333, 0.068], ["C", 0.0, 0.6667, 0.068], ["C", 0.0, 0.1667, 0.068], ["Si", 0.1667, 0.5, 0.1089], ["Si", 0.3333, 0.8333, 0.1089], ["Si", 0.1667, 1.0, 0.1089], ["Si", 0.3333, 0.3333, 0.1089], ["Si", 0.5, 0.6667, 0.1089], ["Si", 0.5, 0.1667, 0.1089], ["Si", 0.6667, 0.5, 0.1089], ["Si", 0.8333, 0.8333, 0.1089], ["Si", 0.6667, 1.0, 0.1089], ["Si", 0.8333, 0.3333, 0.1089], ["Si", 0.0, 0.6667, 0.1089], ["Si", 0.0, 0.1667, 0.1089], ["C", 0.1667, 0.6667, 0.1226], ["C", 0.3333, 0.0, 0.1226], ["C", 0.1667, 0.1667, 0.1226], ["C", 0.3333, 0.5, 0.1226], ["C", 0.5, 0.8333, 0.1226], ["C", 0.5, 0.3333, 0.1226], ["C", 0.6667, 0.6667, 0.1226], ["C", 0.8333, 0.0, 0.1226], ["C", 0.6667, 0.1667, 0.1226], ["C", 0.8333, 0.5, 0.1226], ["C", 0.0, 0.8333, 0.1226], ["C", 0.0, 0.3333, 0.1226], ["Si", 0.1667, 0.6667, 0.1634], ["Si", 0.3333, 0.0, 0.1634], ["Si", 0.1667, 0.1667, 0.1634], ["Si", 0.3333, 0.5, 0.1634], ["Si", 0.5, 0.8333, 0.1634], ["Si", 0.5, 0.3333, 0.1634], ["Si", 0.6667, 0.6667, 0.1634], ["Si", 0.8333, 0.0, 0.1634], ["Si", 0.6667, 0.1667, 0.1634], ["Si", 0.8333, 0.5, 0.1634], ["Si", 0.0, 0.8333, 0.1634], ["Si", 0.0, 0.3333, 0.1634], ["C", 1.0, 0.5, 0.1769], ["C", 0.1667, 0.8333, 0.1769], ["C", 0.0, 0.0, 0.1769], ["C", 0.1667, 0.3333, 0.1769], ["C", 0.3333, 0.6667, 0.1769], ["C", 0.3333, 0.1667, 0.1769], ["C", 0.5, 0.5, 0.1769], ["C", 0.6667, 0.8333, 0.1769], ["C", 0.5, 1.0, 0.1769], ["C", 0.6667, 0.3333, 0.1769], ["C", 0.8333, 0.6667, 0.1769], ["C", 0.8333, 0.1667, 0.1769], ["Si", 1.0, 0.5, 0.2179], ["Si", 0.1667, 0.8333, 0.2179], ["Si", 0.0, 0.0, 0.2179], ["Si", 0.1667, 0.3333, 0.2179], ["Si", 0.3333, 0.6667, 0.2179], ["Si", 0.3333, 0.1667, 0.2179], ["Si", 0.5, 0.5, 0.2179], ["Si", 0.6667, 0.8333, 0.2179], ["Si", 0.5, 1.0, 0.2179], ["Si", 0.6667, 0.3333, 0.2179], ["Si", 0.8333, 0.6667, 0.2179], ["Si", 0.8333, 0.1667, 0.2179], ["C", 0.1667, 0.6667, 0.2315], ["C", 0.3333, 0.0, 0.2315], ["C", 0.1667, 0.1667, 0.2315], ["C", 0.3333, 0.5, 0.2315], ["C", 0.5, 0.8333, 0.2315], ["C", 0.5, 0.3333, 0.2315], ["C", 0.6667, 0.6667, 0.2315], ["C", 0.8333, 0.0, 0.2315], ["C", 0.6667, 0.1667, 0.2315], ["C", 0.8333, 0.5, 0.2315], ["C", 0.0, 0.8333, 0.2315], ["C", 0.0, 0.3333, 0.2315], ["H", 0.1667, 0.6667, 0.2547], ["H", 0.3333, 0.0, 0.2547], ["H", 0.1667, 0.1667, 0.2547], ["H", 0.3333, 0.5, 0.2547], ["H", 0.5, 0.8333, 0.2547], ["H", 0.5, 0.3333, 0.2547], ["H", 0.6667, 0.6667, 0.2547], ["H", 0.8333, 0.0, 0.2547], ["H", 0.6667, 0.1667, 0.2547], ["H", 0.8333, 0.5, 0.2547], ["H", 0.0, 0.8333, 0.2547], ["H", 0.0, 0.3333, 0.2547], ["O", 0.2744, 0.9785, 0.9226], ["O", 0.8768, 0.392, 0.6829], ["Ga", 0.5892, 0.4395, 0.6504], ["O", 0.2013, 0.6544, 0.7425], ["O", 0.6083, 0.4013, 0.7312], ["O", 0.473, 0.9738, 0.6284], ["Be", 0.0684, 0.3415, 0.7578], ["Be", 0.4091, 0.6663, 0.6893], ["Be", 0.7659, 0.4946, 0.7438], ["O", 0.4828, 0.4944, 0.9659], ["O", 0.7379, 0.2381, 0.7487], ["O", 0.0062, 0.1848, 0.8479], ["O", 0.8402, 0.8346, 0.6753], ["Be", 0.5644, 0.564, 0.819], ["Ga", 0.1469, 0.612, 0.9434], ["O", 0.1482, 0.8005, 0.9643], ["Ga", 0.6124, 0.9688, 0.6978], ["Be", 0.0774, 0.5011, 0.8087], ["O", 0.6589, 0.3523, 0.9646], ["Be", 0.2933, 0.3993, 0.6791], ["O", 0.4979, 0.9016, 0.7944], ["O", 0.5538, 0.1708, 0.9202], ["Be", 0.5812, 0.7376, 0.7391], ["O", 0.6144, 0.1425, 0.7014], ["O", 0.5122, 0.0056, 0.9632], ["Be", 0.0605, 0.185, 0.7131], ["O", 0.4752, 0.0711, 0.7624], ["O", 0.0101, 0.6275, 0.8122], ["Ga", 0.8392, 0.3355, 0.6457], ["O", 0.1299, 0.6888, 0.9088], ["Ga", 0.8126, 0.3124, 0.7862], ["O", 0.3431, 0.1372, 0.7146], ["O", 0.8794, 0.6114, 0.867], ["Ga", 0.3207, 0.3031, 0.7856], ["Ga", 0.2907, 0.5934, 0.7668], ["O", 0.2201, 0.1142, 0.7681], ["Be", 0.3357, 0.9974, 0.6408], ["O", 0.7096, 0.9684, 0.8555], ["Be", 0.7839, 0.9257, 0.8813], ["O", 0.8473, 0.1795, 0.962], ["Ga", 0.8426, 0.0577, 0.8262], ["O", 0.1728, 0.3534, 0.6283], ["Be", 0.1159, 0.9027, 0.9419], ["O", 0.2729, 0.5318, 0.6771], ["Be", 0.6686, 0.4456, 0.8014], ["O", 0.2404, 0.6273, 0.8044], ["Ga", 0.1921, 0.5214, 0.6424], ["O", 0.6716, 0.67, 0.9218], ["O", 0.2759, 0.9361, 0.6725], ["Ga", 0.9275, 0.6385, 0.9054], ["Be", 0.3779, 0.3138, 0.8475], ["O", 0.7232, 0.3422, 0.8187], ["O", 0.3463, 0.6866, 0.6262], ["O", 0.7259, 0.5483, 0.6786], ["O", 0.7871, 0.1168, 0.7937], ["O", 0.8069, 0.0674, 0.685], ["Be", 0.3287, 0.4844, 0.9531], ["O", 0.8175, 0.6652, 0.6285], ["Ga", 0.4134, 0.1018, 0.8911], ["Be", 0.248, 0.8488, 0.9029], ["Be", 0.791, 0.6749, 0.8519], ["O", 0.3125, 0.6354, 0.9644], ["Be", 0.3264, 0.2385, 0.694], ["O", 0.7658, 0.4714, 0.9192], ["O", 0.4426, 0.3866, 0.6804], ["O", 0.4871, 0.6301, 0.7123], ["Be", 0.422, 0.0779, 0.9454], ["O", 0.0744, 0.4197, 0.9215], ["Ga", 0.8708, 0.8683, 0.714], ["Be", 0.1014, 0.14, 0.8309], ["Be", 0.5152, 0.7669, 0.7963], ["O", 0.819, 0.6712, 0.9664], ["Be", 0.2043, 0.4464, 0.9032], ["Be", 0.3761, 0.5435, 0.8597], ["Ga", 0.6615, 0.5271, 0.9464], ["O", 0.219, 0.4404, 0.8703], ["O", 0.8317, 0.1765, 0.6287], ["O", 0.4872, 0.6832, 0.7674], ["Be", 0.1788, 0.0452, 0.7368], ["O", 0.4647, 0.4826, 0.8466], ["O", 0.0083, 0.3993, 0.7814], ["Be", 0.2709, 0.9732, 0.703], ["Ga", 0.6315, 0.0258, 0.7665], ["Be", 0.6275, 0.7904, 0.8497], ["Be", 0.1338, 0.8108, 0.6592], ["Be", 0.8912, 0.644, 0.7931], ["Ga", 0.8278, 0.2488, 0.7115], ["O", 0.5168, 0.8545, 0.9155], ["Be", 0.8953, 0.5545, 0.6907], ["O", 0.2323, 0.3918, 0.7649], ["O", 0.7274, 0.7161, 0.7328], ["O", 0.4704, 0.71, 0.8709], ["O", 0.6352, 0.9152, 0.7349], ["Ga", 0.5349, 0.2008, 0.732], ["O", 0.4975, 0.5017, 0.6274], ["Ga", 0.1045, 0.9501, 0.7909], ["O", 0.9949, 0.9984, 0.8148], ["O", 0.757, 0.7804, 0.8667], ["O", 0.9799, 0.8188, 0.9195], ["O", 0.9005, 0.5725, 0.7244], ["Ga", 0.83, 0.9752, 0.6517], ["O", 0.386, 0.2185, 0.87], ["O", 0.1785, 0.8473, 0.6269], ["Be", 0.4895, 0.8388, 0.641], ["O", 0.8026, 0.9715, 0.914], ["O", 0.1692, 0.3491, 0.9653], ["Ga", 0.5159, 0.6797, 0.9105], ["O", 0.6772, 0.3445, 0.63], ["O", 0.0105, 0.4959, 0.6283], ["O", 0.0269, 0.0346, 0.7252], ["O", 0.7474, 0.6023, 0.8206], ["Ga", 0.0683, 0.7119, 0.7427], ["O", 0.9824, 0.7767, 0.772], ["O", 0.0073, 0.4235, 0.8389], ["O", 0.2578, 0.2395, 0.8229], ["O", 0.3508, 0.5127, 0.9198], ["Ga", 0.8779, 0.4877, 0.8399], ["O", 0.011, 0.9739, 0.9628], ["Ga", 0.8402, 0.8479, 0.9385], ["Be", 0.0747, 0.3479, 0.8545], ["O", 0.3583, 0.1529, 0.9647], ["O", 0.9827, 0.0092, 0.6289], ["Be", 0.4627, 0.8475, 0.8836], ["O", 0.3653, 0.9123, 0.8783], ["O", 0.6847, 0.8532, 0.9644], ["O", 0.5138, 0.4263, 0.7945], ["O", 0.7891, 0.4949, 0.7759], ["O", 0.9958, 0.2694, 0.7284], ["Ga", 0.6657, 0.9895, 0.9404], ["Be", 0.0147, 0.3364, 0.9507], ["Be", 0.1781, 0.7322, 0.8083], ["O", 0.9949, 0.6944, 0.6725], ["O", 0.5855, 0.7244, 0.8191], ["O", 0.2423, 0.8946, 0.8014], ["O", 0.6534, 0.8614, 0.6288], ["Be", 0.3939, 0.959, 0.7873], ["O", 0.9971, 0.4778, 0.9665], ["O", 0.1646, 0.8941, 0.7272], ["Ga", 0.6, 0.5433, 0.7086], ["Be", 0.8551, 0.7027, 0.661], ["Be", 0.6755, 0.3157, 0.9321], ["O", 0.4834, 0.8198, 0.6754], ["O", 0.3541, 0.1471, 0.629], ["O", 0.1906, 0.2531, 0.6926]]}, "definitions": "The barrier for holes is the channel's valence edge less the insulator's, and that for electrons is the insulator's conduction edge less the channel's. By our own rule, the glass's valence edge passes over one filled level for every 20 anions, which in oxides usually puts it 0.2 to 0.7 eV under the highest, and with nitrogen can put it further. Its conduction edge passes over up to as many empty levels that are spread over fewer than ten atoms.", "run_times": ["r²SCAN and HSE06 on the channel's crystal (8 atoms): 8 s on 16 vCPUs (Intel Xeon).", "melt, quench and vibrations of the glass with PET-MAD, 6 runs (132 atoms): 1,342 to 3,944 s each on 4 vCPUs (AMD EPYC, Intel Xeon).", "r²SCAN relaxation of the glass in the DFT code, 6 runs (132 atoms): 163 to 310 s each on 16 vCPUs (AMD EPYC, Intel Xeon).", "levels of the glass in the DFT code, once with HSE06 and twice with dielectric-dependent PBE0, 6 runs (132 atoms): 235 to 368 s each on 16 vCPUs (AMD EPYC).", "melt and quench of the insulator on the channel with PET-MAD, 10 runs (312 atoms): 1,111 to 2,030 s each on 16 vCPUs (AMD EPYC, Intel Xeon).", "r²SCAN relaxation of the stack in the DFT code, 10 runs (408 atoms): 154 to 511 s each on 16 vCPUs (AMD EPYC, Intel Xeon)."]}